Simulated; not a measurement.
{"formula": "LaMg9Rh2", "space_group": "I4_1/amd", "property": "electric field gradients and quadrupole couplings", "method": {"name": "r²SCAN", "program": "dft", "known_error": "In our tests on 74 crystals, 83 quadrupole couplings of various elements lay typically 10% from the measured ones, and within 25% four times in five, though small ones can be far off."}, "notes": ["The gradients are for atoms at rest. Vzz is the tensor's principal value of largest size. A coupling is the size of eQVzz/h, for the isotope's tabulated quadrupole moment Q (Stone, IAEA, INDC(NDS)-0833, 2021). A site's number counts its element's sites in the structure's order."], "caution": "Some of these results are doubtful; see the notes after them.", "values": {"sites": {"La": {"Vzz_1e21_V_per_m2": -2.64, "asymmetry": 0.0, "Vzz_axis": "along c (towards a neighbouring Mg)", "isotope": "139La", "quadrupole_coupling_size_MHz": 13.2, "highest_NQR_line_MHz": 2.82}, "Mg1": {"Vzz_1e21_V_per_m2": 0.87, "asymmetry": 0.0, "isotope": "25Mg", "quadrupole_coupling_size_MHz": 4.2, "highest_NQR_line_MHz": 1.26}, "Mg2": {"Vzz_1e21_V_per_m2": 1.14, "asymmetry": 0.87, "isotope": "25Mg", "quadrupole_coupling_size_MHz": 5.5, "highest_NQR_line_MHz": 1.48}, "Rh": {"Vzz_1e21_V_per_m2": -3.97, "asymmetry": 0.44}}}, "structure": {"origin_choice": 2, "cell": {"a": 11.544, "c": 7.602}, "sites": [["La", "4a", 0, 0.75, 0.125], ["Mg", "4b", 0, 0.25, 0.375], ["Mg", "32i", 0.1225, 0.0524, 0.196], ["Rh", "8d", 0, 0, 0.5]], "relaxed_in": "r²SCAN", "starting_structure": "a calculated one from the Alexandria database"}, "ground_state": {"method": "r²SCAN", "program": "dft", "energy_above_hull_meV_per_atom": 45, "magnetic_order": "none"}, "notes_on_the_results": {"notes": ["At La, a coarser mesh of k-points changes the gradient by 10%.", "At Mg1, Mg2 and Rh, a coarser mesh of k-points may change the gradient by up to a quarter, or by 0.04 × 10²¹ V/m² where it is small.", "Where the asymmetry is near 1, Vzz's sign and axis say little."]}, "run_times": {"this_property": ["r²SCAN single point with electric field gradients, 2 runs (24 atoms): 12 s (180 k-points) and 33 s (384 k-points) on 16 vCPUs (Intel Xeon)."]}}